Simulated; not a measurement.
{"formula": "ZnGeO3", "space_group": "R-3", "property": "point defect", "of": {"defect": "O vacancy"}, "method": {"name": "r²SCAN supercell at one k-point, searched from several starting structures in PBEsol, corrected for its size, and set against HSE06's band edges", "program": "VASP 6.6.1, with our DFT code for the band edges and the permittivity, and pydefect 0.10.1 for the correction", "known_error": "Seven anion vacancies' levels were 0.6 eV from measured ones on average; formation energies were 0.5 eV off for Schottky and Frenkel pairs, nearly all in halides, and a like calculation of neutral oxygen vacancies was 0.8 eV off."}, "notes": ["Charges from +2 to 0 were calculated, in a supercell of 80 atoms whose images lie 9.9 Å apart. There, at one mean-value k-point, away from Γ, VASP relaxed seven defect structures with PBEsol, and then, with r²SCAN, the best at each charge that the defect held. A relaxation stops, often at its first step in the second functional, once it is predicted to gain under 4 meV more in the first or 8 meV in the second, and that gain is counted. One that runs out of steps may have up to 50 meV left. The size correction (after Kumagai and Oba) uses a static permittivity of 11.9 to 18.6 by axis.", "The remaining notes are on the crystal's structure and ground state.", "The gap in r²SCAN is typically 20 to 30% too narrow, by our tests."], "caution": "Some of these results are doubtful; see the notes after them.", "values": {"host_band_gap_eV": 4.42, "stable_charges": [2, 0], "further_charges_may_be_stable": true, "transition_levels": [{"charges": "+2/0", "above_valence_band_eV": 3.07, "below_conduction_band_eV": 1.35}], "formation_energy_with_fermi_level_at_valence_band_top_eV": {"+2": -4.0, "+1": -0.79, "0": 2.14}, "formation_energy_with_fermi_level_in_mid_gap_eV": 0.42, "growth_for_these_energies": {"favours_the_defect": "most", "chemical_potentials_from_elements_at_0_K_eV": {"O": -2.73}, "in_equilibrium_with": ["the phases into which the crystal would decompose, in its place", "elemental Ge", "solid Zn₂GeO₄ from Alexandria"]}, "opposite_growth": {"chemical_potentials_from_elements_at_0_K_eV": {"O": -1.1}, "in_equilibrium_with": ["the phases into which the crystal would decompose, in its place", "O₂ gas at 1000 K and 1 bar"], "adds_to_formation_energy_eV": 1.63}, "capture_of_a_carrier": {"charge_before": 0, "captures": "hole", "zero_phonon_line_eV": 2.93, "relaxation_energy_eV": 1.33, "mean_phonon_energy_meV": 41, "huang_rhys_factor": 32.2, "classical_barrier_to_nonradiative_capture_eV": 0.48, "emission_peak_if_radiative_eV": 1.6, "emission_width_at_300_K_eV": 0.68}}, "structure": {"cell": {"a": 4.966, "c": 13.852}, "sites": [["Zn", "6c", 0, 0, 0.1326], ["Ge", "6c", 0, 0, 0.3437], ["O", "18f", 0.015, 0.3765, 0.9237]], "relaxed_in": "r²SCAN", "starting_structure": "a calculated one from the Materials Project"}, "ground_state": {"method": "r²SCAN", "program": "our DFT code", "energy_above_hull_meV_per_atom": 16, "magnetic_order": "none"}, "notes_on_the_results": {"notes": ["Aligned by the mean electrostatic potential, HSE06's valence-band top lies 0.91 eV below r²SCAN's, and its conduction-band bottom 0.33 eV above r²SCAN's, whose gap is 3.18 eV with the supercell's settings. Unless it is said below, a deep level stays put while those edges move, so its depth changes by that edge's shift.", "The level (+2/0) takes more than one electron at once (negative U), and there the charge +1 lies 0.14 eV higher.", "At a charge of +2, its 2 nearest Ge (at first 1.87 to 1.93 Å away) move about 0.25 Å outwards, and its nearest Zn (at first 1.99 Å away) moves about 0.3 Å outwards. At a charge of 0, its 2 nearest Ge (at first 1.87 to 1.93 Å away) move by up to 0.1 Å outwards and 0.2 Å inwards, and its nearest Zn (at first 1.99 Å away) moves about 0.35 Å inwards.", "These energies put the crystal 16 meV per atom above its competing phases of other formulas, which is within the functional's error, so it is taken as level with them, which narrows the chemical potentials' range or fixes them.", "At a charge of 0 the defect can capture a hole from the valence-band top, which frees 2.93 eV. The atoms then move, by 4.8 amu^½ Å in mass-weighted distance, and give 1.33 eV to phonons, so the emission peaks at 1.60 eV. Of that relaxation, 0.35 eV is the correction for the cell's size, mostly for the ions' polarisation beyond it. The motion and its forces are only those within the cell. By the forces that set off that motion, the phonons' mean energy is 41 meV, and so the Huang–Rhys factor is 32. That makes the band 0.55 eV wide at half its height in the cold, and 0.68 eV at 300 K. The two states' parabolas cross 0.48 eV up, which is the classical barrier to capture without light. Any error in HSE06's gap passes into these energies. This capture is at the level (+1/0), 2.93 eV above the valence-band top and 1.49 eV below the conduction-band bottom. That isn't among the levels above, since the state at a charge of +1 misses being stable by 0.14 eV where it comes nearest. In that state, with one unpaired electron and 42% of the atoms' spin on one Ge and one O, its 2 nearest Ge (at first 1.87 to 1.93 Å away) move about 0.1 Å outwards, and its nearest Zn (at first 1.99 Å away) moves about 0.15 Å outwards. Stiff modes rule the phonons' mean energy, so the Huang–Rhys factor is a lower bound. The hole is taken from its band's edge, though by this method it first traps itself in this crystal, by 0.40 eV, which would lower the zero-phonon line by as much. In our tests in GaN, this method's emission peaks were 0.15 to 0.9 eV too low.", "No run was made at a negative charge, since the search stops where PBEsol shows no level of the defect's own for more electrons, so such a state isn't ruled out.", "O₂ is taken as no richer than at 1000 K and 1 bar, and all else is at 0 K. With the Fermi level less than 2.00 eV above the valence-band top its energy is below zero, so it would form until it had pushed the Fermi level back.", "HSE06 often makes so wide a gap too narrow, by a few tenths of an eV or, in the widest, by over 2 eV, so levels may lie further from one edge or both than is given, and one just inside the true gap may be missed. The edges' error also passes into the formation energies of charged states, and of those with a shallow or localised carrier.", "The remaining notes are on the crystal's structure and ground state.", "Learned potentials relaxed some other structures of this formula and put them higher, and DFT didn't calculate them, so one may still be lower."]}, "run_times": {"this_property": ["Our DFT code, r²SCAN single point (10 atoms, 98 k-points): 5 s on 4 vCPUs (Intel Xeon 6975P-C).", "Our DFT code, HSE06 single point with band energies (10 atoms, 4×4×4 k-mesh, bands at 1 k-point): 23 s on 16 vCPUs (AMD EPYC).", "Our DFT code, r²SCAN single point with band energies (10 atoms, 6×6×6 k-mesh, bands at 4 k-points): 7 s on 4 vCPUs (Intel Xeon Platinum 8175M).", "Our DFT code, r²SCAN DFPT Γ-point phonons, permittivity and Born charges with their ground state (10 atoms, 98 k-points, further k-points of its own for the field's response): 24 s on 4 vCPUs (AMD EPYC).", "pydefect, finite-size charge corrections, 8 runs: 2 to 3 s each on 4 vCPUs (AMD EPYC), summing to 19 s.", "Its runs, timed or not, include those on the perfect crystal, and any on an element, but not those behind its hull of competing phases."]}}